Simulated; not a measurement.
{"formula": "Y6AgS4", "space_group": "Cmcm", "property": "band gap", "method": {"name": "HSE06, without phonons or spin–orbit coupling", "program": "dft", "known_error": "In our tests HSE06 closed several narrow gaps, of up to 0.3 eV, and an optical one of 0.75 eV. A zero can also be false where the real crystal has a lower symmetry."}, "notes": ["The calculation keeps the crystal's symmetry, so it could miss a gap that needs orbitals or charges to order, or atoms to pair."], "structure": {"cell": {"a": 3.915, "b": 12.893, "c": 20.224}, "sites": [["Ag", "4c", 0, 0.1607, 0.25], ["Y", "4a", 0, 0, 0], ["Y", "4c", 0, 0.8365, 0.25], ["Y", "8f", 0, 0.2732, 0.086], ["Y", "8f", 0, 0.4532, 0.6616], ["S", "8f", 0, 0.0898, 0.622], ["S", "8f", 0, 0.3612, 0.5389]], "relaxed_in": "r²SCAN", "starting_structure": "a calculated one from the Alexandria database"}, "values": {"band_gap_eV": 0.0}, "ground_state": {"method": "r²SCAN", "program": "dft", "energy_above_hull_meV_per_atom": 0, "band_gap_eV": 0.0, "magnetic_order": "none"}, "run_times": {"this_property": ["HSE06 single point with band energies (22 atoms, 40 k-points, bands at 11 k-points): 45 s on 32 vCPUs (AMD EPYC).", "HSE06 single point (22 atoms, 40 k-points): 20 s on 32 vCPUs (AMD EPYC).", "Together these used 35 vCPU-minutes."]}}